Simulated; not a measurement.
{"formula": "CdZnSe2", "space_group": "Cm", "property": "point defect", "of": {"defect": "interstitial Se"}, "method": {"name": "HSE06 supercell at one k-point, with the atoms held where r²SCAN+rVV10 left them after a search in PBEsol, and corrected for its size", "program": "VASP 6.6.1, with our DFT code for the band gap and the permittivities, and pydefect 0.10.1 for the correction", "known_error": "This sort of defect wasn't checked systematically, but donors' levels deeper than 0.1 eV were 0.3 eV from measured ones on average, and anion vacancies' 0.5 eV."}, "notes": ["Charges from +2 to −2 were calculated, in a supercell of 48 atoms whose images lie 11.0 Å apart. There, at one mean-value k-point, away from Γ, VASP relaxed 16 defect structures with PBEsol, and then, with r²SCAN+rVV10, the best at each charge that the defect held. A relaxation stops, often at its first step in the second functional, once it is predicted to gain under 4 meV more in the first or 8 meV in the second, and that gain is counted. One that runs out of steps may have up to 50 meV left. The size correction (after Kumagai and Oba) uses a static permittivity of 9.7 to 9.8 by axis.", "Each charge's spin was chosen in PBEsol, at a k-point that splits degenerate levels, so a higher one may be the true one. Only its likeliest places were calculated, so a lower one may have been missed. Only the nearest neighbours are listed, so longer bonds may be left out.", "The remaining notes are on the crystal's structure and ground state.", "The gap in r²SCAN+rVV10 is typically 20 to 30% too narrow, by our tests."], "caution": "Some of these results are doubtful; see the notes after them.", "structure": {"cell": {"a": 13.726, "b": 4.123, "c": 7.23, "beta": 99.62}, "sites": [["Cd", "2a", 0, 0, 0], ["Cd", "2a", 0.2438, 0, 0.7335], ["Zn", "2a", 0.4926, 0, 0.484], ["Zn", "2a", 0.7485, 0, 0.2447], ["Se", "2a", 0.1949, 0, 0.0709], ["Se", "2a", 0.4381, 0, 0.7878], ["Se", "2a", 0.6731, 0, 0.5285], ["Se", "2a", 0.9295, 0, 0.3179]], "relaxed_in": "r²SCAN+rVV10", "starting_structure": "a calculated one from the Alexandria database"}, "values": {"host_band_gap_eV": 1.85, "stable_charges": [2, 1, 0], "transition_levels": [{"charges": "+2/+1", "above_valence_band_eV": 0.05, "below_conduction_band_eV": 1.79}, {"charges": "+1/0", "above_valence_band_eV": 0.33, "below_conduction_band_eV": 1.51}]}, "ground_state": {"method": "r²SCAN+rVV10", "program": "our DFT code", "energy_above_hull_meV_per_atom": 10, "magnetic_order": "none"}, "notes_on_the_results": {"notes": ["VASP then ran HSE06 on three of the defect's structures and on the perfect cell, with the atoms held. Those are the states that were stable in r²SCAN or might become so, and the hybrid hasn't tested any other charge. The valence-band top is the perfect cell's highest level, moved by r²SCAN's step from its k-point to the true top, and the gap of 1.8 eV is HSE06's by our DFT code.", "As the Fermi level rises through the gap, the defect's charge goes from +2 to +1, then 0. (+2/+1) lies 0.05 eV above the valence-band top and 1.79 eV below the conduction-band bottom. (+1/0) lies 0.33 eV above the valence-band top and 1.51 eV below the conduction-band bottom. No negative state was found to be stable in the gap.", "Counting from the valence-band top, the study from r²SCAN+rVV10's energies, in the same gap, has (+1/0) at 0.31 eV.", "At a charge of 0, it has 1 Zn at 2.34 Å, 1 Se at 2.39 Å and 1 Cd at 3.01 Å, and one Se atom has moved 1.1 Å away from it. At a charge of +1, with one unpaired electron and 80% of the atoms' spin on two Se, it has 1 Se at 2.31 Å and 1 Zn at 2.40 Å, and one Se atom has moved 1.2 Å away from it. At a charge of +2, it has 2 Se at 2.32 to 2.50 Å and 1 Cd at 2.81 Å, and one Cd atom has moved 1.0 Å away from it.", "That near the valence-band top, and at so high a charge, (+2/+1) may not lie in the gap at all, given the error of the correction for the cell's size.", "The remaining notes are on the crystal's structure and ground state.", "Another structure of this formula, one built by analogy in space group I-42d, lies 5 meV per atom below the crystal."]}, "run_times": {"this_property": ["Our DFT code, r²SCAN single point, 2 runs (8 atoms): 9 s (48 k-points) and 24 s (200 k-points) on 4 vCPUs (AMD EPYC).", "Our DFT code, r²SCAN single point with band energies, 3 runs (8 atoms): from 8 s (48 k-points, bands at 5 k-points) to 26 s (48 k-points, bands at 108 k-points) on 4 vCPUs (AMD EPYC), summing to 51 s.", "Our DFT code, HSE06 single point (8 atoms, 80 k-points): 1.8 min on 16 vCPUs (AMD EPYC).", "Our DFT code, r²SCAN DFPT Γ-point phonons, permittivity and Born charges with their ground state (8 atoms, 128 k-points, 363-point k-mesh for the density and further k-points of its own for the field's response): 2.2 min on 16 vCPUs (AMD EPYC).", "pydefect, finite-size charge corrections, 17 runs: 2 to 3 s each on 4 vCPUs, summing to 38 s.", "Its runs, timed or not, include those on the perfect crystal, and the semilocal search for the defect's structures."]}}